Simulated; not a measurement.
{"formula": "Zr4FeZn", "space_group": "P4/mcc", "property": "magnetic ground state among collinear orders", "method": {"name": "r²SCAN", "program": "dft", "known_error": "On metals of V to Ni other than oxides and halides in our tests, it told rightly whether a magnet has a net moment or is an antiferromagnet in 82 of 96, made strong magnets' net moments 14% too large on average, and gave moments to 13 of 22 that have no magnetic order. Its competing phases and elements may have used any of our builds. Put on one zero, their energies agreed within 0.13 meV per atom in nine of ten, but about one magnetic run in fifty ended in another state."}, "notes": ["The moments are spins alone, and a site's is that within a sphere whose radius is about 0.4 of its atom's shortest bond.", "r²SCAN puts the magnetic metals Cr, Fe and Co too low in energy beside many of their compounds, so one that has been made can seem unstable, most of all where that element is among its competing phases.", "Plain r²SCAN's moments in the antiferromagnetic metals that we tested were about right where the measured ones are large, but 1 to 2 μB too high where those are about 2 μB or less. Plain r²SCAN also gives moments, small or large, to many metals that have no magnetic order."], "caution": "Some of these results are doubtful; see the notes after them.", "structure": {"cell": {"a": 6.673, "c": 5.288}, "sites": [["Zr", "8m", 0.1514, 0.331, 0], ["Fe", "2a", 0, 0, 0.25], ["Zn", "2c", 0.5, 0.5, 0.25]], "relaxed_in": "r²SCAN", "starting_structure": "a calculated one from the Alexandria database"}, "values": {"magnetic_order": "antiferromagnetic", "kind_of_order_is_decided_in_this_method": true, "net_moment_μB_per_formula_unit": 0.0, "site_moments_μB": {"Zr": [0.23, -0.23], "Fe": [2.13, -2.13]}, "list_of_orders": [{"order": "the ground state's order (spins opposed in none of the Fe–Fe pairs at 2.58 Å and all at 6.74 Å)", "energy_meV_per_magnetic_atom": -1.2}, {"order": "parallel spins", "energy_meV_per_magnetic_atom": 0}, {"order": "spins opposed in none of the Fe–Fe pairs at 2.58 Å and half at 6.74 Å", "energy_meV_per_magnetic_atom": 13.8}, {"order": "spins opposed in half of the Fe–Fe pairs at 2.58 Å and all at 6.74 Å", "energy_meV_per_magnetic_atom": 124}, {"order": "spins opposed in all of the Fe–Fe pairs at 2.58 Å and all at 6.74 Å", "energy_meV_per_magnetic_atom": 181}]}, "ground_state": {"method": "r²SCAN", "program": "dft", "energy_above_hull_meV_per_atom": 57}, "notes_on_the_results": {"notes": ["By their coarse meshes of k-points, the list's energies can be several meV off.", "Spins are parallel out to 5.29 Å, and opposed in all of the Fe–Fe pairs at 6.67 Å and in all at 7.18 Å. The spins form alternating (110) layers, 4.7 Å apart.", "This is the lowest state found from 15 collinear starts. The list's distances and energies, per Fe, are from rougher runs with fewer k-points, on the structure relaxed from parallel spins. With the two compared states relaxed and with the full k-points, this state lies 8.8 meV per Fe below parallel spins. The list leaves out further states, from +141 up."]}}